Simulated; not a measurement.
{"formula": "GaMoO4", "space_group": "I4_1md", "property": "surface energy and band edges", "of": {"face": "(1 0 0)", "termination": "O, with GaMoO2 at 1.28 Å beneath it as cut"}, "method": {"name": "r²SCAN+U (U = 2.7 eV on Mo) on a slab, with HSE06 for the band edges that are marked so", "program": "dft", "known_error": "Magnets with a gap are untested, and on ten faces of other crystals ionisation energies were on average 0.8 eV too low in r²SCAN and 0.4 eV off in HSE06, and up to 1.7 and 1.1 too low. No slab in those tests had a U."}, "notes": ["Those differ slightly, which adds to the error of any difference between the runs, and can by itself fail a check.", "The slab was started in the crystal's magnetic order, and no other was tried at the face.", "The band edges are the crystal's own, and leave out the face's states in the gap.", "The moments are sizes, for each element's outermost atoms, however deep those lie. Each is within a sphere whose radius is about 0.4 of its atom's shortest bond, so a change in that bond at the face changes the value by that alone.", "The cut breaks 5.0 Ga–O (1.96 Å) and 5.0 Mo–O (1.89 Å) bonds per nm², for the two new faces together.", "The slab is bare and stoichiometric. A learned potential (PET-OMat) chose its cut and starting positions, from which r²SCAN+U relaxed it, with its middle held. A reconstruction may have been missed.", "The remaining notes are on the crystal's structure and ground state.", "The gap in r²SCAN+U may be too narrow, but a U on Mo or W can also open a gap in a crystal that is really a metal.", "r²SCAN+U can choose the wrong magnetic order, or give one to a crystal that really has none.", "A U can give moments to a compound with one d electron that really has none, as it does the metal SrVO₃, and VO₂, whose ions really pair."], "caution": "Some of these results are doubtful; see the notes after them.", "values": {"surface_energy_J_per_m2": 0.76, "ionisation_energy_eV": 6.93, "electron_affinity_eV": 4.71, "ionisation_energy_hse06_eV": 6.9, "electron_affinity_hse06_eV": 4.57, "gap_at_face_eV": 1.5, "filled_surface_states_above_valence_top_eV": 0.73, "tensile_surface_stress_averaged_over_directions_N_per_m": 2.6, "outer_atoms_move_out_from_slab_middle_A": {"O": {"least": -0.13, "greatest": 0.34}}, "moment_within_spheres_of_topmost_atoms_μB": {"Mo": {"least": 0.03, "greatest": 0.96}}, "their_moment_within_spheres_in_the_crystal_μB": {"Mo": 0.54}}, "structure": {"cell": {"a": 6.411, "c": 6.196}, "sites": [["Ga", "4a", 0, 0, 0], ["Mo", "4a", 0, 0, 0.4819], ["O", "8b", 0, 0.1938, 0.2479], ["O", "8b", 0, 0.206, 0.7631]], "relaxed_in": "r²SCAN+U (U = 2.7 eV on Mo)", "starting_structure": "a calculated one from the Alexandria database", "slab": {"atoms": 72, "thickness_A": 19.2, "surface_cell": {"a": 6.2, "b": 6.41, "gamma": 90.0}}}, "ground_state": {"method": "r²SCAN+U", "program": "dft", "energy_above_hull_meV_per_atom": 20, "magnetic_order": "antiferromagnetic"}, "notes_on_the_results": {"notes": ["In HSE06 the crystal and the slab may have their open shells in different states, so its band edges are less sure.", "The surface stress isn't converged with thickness: a thinner slab gives 3.1 N/m.", "In the slab's middle, the orbitals that have a U started from the crystal's own filling. Near its faces they went on from a thinner slab's, which had started from that too. The free atoms were slightly shaken. Some or all of the outer Mo ions ended in another filling than the crystal's. The outer ions' other fillings weren't searched, and one may lie lower."]}, "run_times": {"this_property": ["The learned potential PET-OMat, first guess at the structure, which DFT may not use (12 atoms): 10 s on 4 vCPUs (Intel Xeon).", "The learned potential PET-OMat, screening and relaxations of candidate slabs, 3 runs (at most 96 atoms): from 67 s (1 face) to 7.0 min (13 faces) on 16 vCPUs, summing to 10 min.", "r²SCAN+U relaxation in a fixed cell, 12 runs (spin-polarised): from 16 s (12 atoms, 96 k-points, 5 steps) to 4.2 min (108 atoms, 6 k-points, cell with vacuum, 9 steps) on 16 vCPUs (AMD EPYC), summing to 22 min.", "r²SCAN+U single point, 3 runs (12 atoms, spin-polarised): from 16 s (128 k-points) to 23 s (96 k-points) on 4 vCPUs (AMD EPYC), summing to 60 s.", "r²SCAN+U single point, 15 runs (spin-polarised, cell with vacuum): from 19 s (36 atoms, 9 k-points) to 8.2 min (108 atoms, 8 k-points) on 16 vCPUs (AMD EPYC), summing to 24 min.", "r²SCAN+U single point with band energies, 4 runs (spin-polarised, cell with vacuum): from 2.1 min (60 atoms, 16 k-points, bands at 38 k-points) to 3.7 min (108 atoms, 8 k-points, bands at 17 k-points) on 16 vCPUs (AMD EPYC), summing to 11 min.", "r²SCAN+U single point with band energies (12 atoms, 4×4×4 k-mesh, bands at 1 k-point, spin-polarised): 12 s on 4 vCPUs (AMD EPYC).", "HSE06 single point with band energies (12 atoms, 4×4×4 k-mesh, bands at 1 k-point, spin-polarised): 36 s on 16 vCPUs (Intel Xeon).", "PBEsol+U single point, 2 runs (12 atoms, 3×3×3 k-mesh, spin-polarised): 5 to 6 s each on 4 vCPUs.", "PBEsol+U search for the lowest filling of the orbitals (12 atoms, 3×3×3 k-mesh, spin-polarised, light settings): 9 s on 4 vCPUs (AMD EPYC 9R45).", "HSE06 single point with band energies (12 atoms, 4×4×4 k-mesh, bands at 2 k-points, spin-polarised): 71 s on 16 vCPUs (Intel Xeon 6975P-C).", "HSE06 single point, 3 runs (spin-polarised, cell with vacuum): from 15 min to 38 min (both of those: 36 atoms, 9 k-points) on 16 vCPUs (AMD EPYC), summing to 77 min.", "HSE06 single point, unfinished (72 atoms, 4 k-points, spin-polarised, cell with vacuum): 5.0 h on 16 vCPUs (AMD EPYC).", "Together these used 119 vCPU-hours.", "These runs were for 5 cuts of its faces together."]}}